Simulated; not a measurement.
{"formula": "Ca2HfZrO6", "space_group": "P2_1/c", "property": "point defect", "of": {"defect": "Zr vacancy"}, "method": {"name": "r²SCAN supercell at one k-point, searched from several starting structures in PBEsol, corrected for its size, and set against HSE06's band edges", "program": "VASP 6.6.1, with our DFT code for the band edges and the permittivity, and pydefect 0.10.1 for the correction", "known_error": "This sort of defect wasn't checked systematically, but donors' levels deeper than 0.1 eV were 0.4 eV from measured ones on average, and anion vacancies' 0.6 eV, and localised holes were up to 0.8 eV too deep; formation energies were 0.5 eV off for Schottky and Frenkel pairs, nearly all in halides, and a like calculation of neutral oxygen vacancies was 0.8 eV off."}, "notes": ["Charges from +4 to −4 were calculated, in a supercell of 80 atoms whose images lie 11.1 Å apart. There, at one mean-value k-point, away from Γ, VASP relaxed 78 defect structures with PBEsol, and then, with r²SCAN, the best at each charge that the defect held. A relaxation stops, often at its first step in the second functional, once it is predicted to gain under 4 meV more in the first or 8 meV in the second, and that gain is counted. One that runs out of steps may have up to 50 meV left. The size correction (after Kumagai and Oba) uses a static permittivity of 27 to 45 by axis.", "At a charge of −2 or above, the vacancy's holes can bond the anions around it in many ways. So further starting structures brought those anions together, or moved one towards the empty site. The most promising new structures, if any, were also relaxed in r²SCAN, and count where it finds them clearly lower. A still lower one isn't ruled out.", "The remaining notes are on the crystal's structure and ground state.", "The gap in r²SCAN is typically 20 to 30% too narrow, by our tests."], "caution": "Some of these results are doubtful; see the notes after them.", "structure": {"cell": {"a": 5.567, "b": 5.753, "c": 9.737, "beta": 124.85}, "sites": [["Ca", "4e", 0.2367, 0.051, 0.7501], ["Hf", "2a", 0, 0, 0], ["Zr", "2d", 0.5, 0, 0.5], ["O", "4e", 0.1407, 0.2016, 0.4436], ["O", "4e", 0.2449, 0.6998, 0.444], ["O", "4e", 0.3549, 0.0401, 0.2489]], "relaxed_in": "r²SCAN", "starting_structure": "a calculated one from the Alexandria database"}, "values": {"host_band_gap_eV": 5.86, "stable_charges": null, "transition_levels": [{"charges": "+4/+2", "above_valence_band_eV": null, "below_conduction_band_eV": null}, {"charges": "+2/+1", "above_valence_band_eV": null, "below_conduction_band_eV": null}, {"charges": "+1/0", "above_valence_band_eV": 1.49, "below_conduction_band_eV": 4.36}, {"charges": "0/-3", "above_valence_band_eV": 1.74, "below_conduction_band_eV": 4.12}, {"charges": "-3/-4", "above_valence_band_eV": 1.88, "below_conduction_band_eV": 3.98, "kind": "hole localised at the defect"}], "formation_energy_with_fermi_level_at_valence_band_top_eV": {"+4": 1.29, "+3": 3.09, "+2": null, "+1": 5.62, "0": 7.11, "-1": 9.23, "-2": 11.19, "-3": 12.32, "-4": 14.2}, "formation_energy_with_fermi_level_in_mid_gap_eV": 2.49, "growth_for_these_energies": {"favours_the_defect": "most", "chemical_potentials_from_elements_at_0_K_eV": {"Zr": -9.29}, "in_equilibrium_with": ["O₂ gas at 1000 K and 1 bar", "solid CaZrO₃ from the Materials Project", "solid Ca₂ZrO₄ (structure by analogy)"]}, "opposite_growth": {"chemical_potentials_from_elements_at_0_K_eV": {"Zr": -0.14}, "in_equilibrium_with": ["solid CaZrO₃ from the Materials Project", "solid Ca₂ZrO₄ (structure by analogy)", "solid Zr₂O from OQMD"], "adds_to_formation_energy_eV": 9.15}, "unpaired_electrons": {"+4": 0, "+2": 0, "+1": 1, "0": 0, "-3": 1, "-4": 0}, "capture_of_a_carrier": {"charge_before": 0, "captures": "electron", "zero_phonon_line_eV": 3.74, "relaxation_energy_eV": 3.33, "mean_phonon_energy_meV": null, "huang_rhys_factor": null, "classical_barrier_to_nonradiative_capture_eV": null, "emission_peak_if_radiative_eV": null, "emission_width_at_300_K_eV": null}}, "ground_state": {"method": "r²SCAN", "program": "our DFT code", "energy_above_hull_meV_per_atom": 0, "magnetic_order": "none"}, "notes_on_the_results": {"notes": ["Aligned by the mean electrostatic potential, HSE06's valence-band top lies 0.73 eV below r²SCAN's, and its conduction-band bottom 0.33 eV above r²SCAN's, whose gap is 4.79 eV with the supercell's settings. These values leave out spin–orbit coupling, which narrows the ground state's gap by 0.03 eV. Unless it is said below, a deep level stays put while those edges move, so its depth changes by that edge's shift.", "The level (0/−3) takes more than one electron at once (negative U), and there the charge −1 lies 0.38 eV higher and −2 lies 0.60 eV higher. At the level (−3/−4) the hole is localised on a single O (one with 2 Ca and 1 Hf neighbours). Its energy is taken from the orbital that it empties, in the distorted cell with that orbital filled, since r²SCAN would spread it out, and moves with the valence-band top from r²SCAN to HSE06.", "At a charge of −4, its 6 nearest O (at first 2.10 Å away) move about 0.2 Å outwards. At a charge of 0, one O atom nearby moves 1.9 Å, into the empty site, and then has 2 O at 1.48 Å. At a charge of +1, with one unpaired electron and 82% of the atoms' spin on three O, one O atom nearby moves 1.8 Å, and then has 2 O at 1.38 Å. At a charge of +4, one O atom nearby moves 1.8 Å, and then has 2 O at 1.47 Å, while one other O atom moves 1.8 Å, and 6 atoms have between them formed 4 O–O bonds of 1.47 Å. At a charge of −3 the defect has the localised hole. 75% of its orbital is on one O, with 11% on another O nearby. The first O's bond to Hf, of 1.94 Å, lengthens by 0.17 Å, and its 2 bonds to Ca, of 2.18 to 2.21 Å, lengthen by 0.07 Å. The O moves 0.19 Å relative to those neighbours.", "At a charge of +2 it or the atoms near it can rearrange, but the best such structure that was found misses being stable by 0.46 eV where it comes nearest: one O atom nearby moves 1.4 Å, and then has 2 O at 1.41 to 1.63 Å, while one other O atom moves 1.2 Å towards the site, and 4 atoms have between them formed 2 O–O bonds of 1.41 Å.", "At a charge of 0 the defect can capture an electron from the conduction-band bottom, which frees 3.74 eV. The atoms then rearrange, by 16.2 amu^½ Å in mass-weighted distance, and give 3.33 eV to phonons, so the emission peaks at 0.41 eV. Of that relaxation, 0.38 eV is the correction for the cell's size, mostly for the ions' polarisation beyond it. The motion and its forces are only those within the cell. An atom moves by 1.5 Å or more, so that distance is too long if a like site lies nearer. By the forces that set off that motion, the phonons' mean energy is 45 meV, and so the Huang–Rhys factor is 73. That makes the band 0.91 eV wide at half its height in the cold, and 1.09 eV at 300 K. The two states' parabolas cross 0.01 eV up, which is the classical barrier to capture without light. Any error in HSE06's gap passes into these energies. This capture is at the level (0/−1), 2.12 eV above the valence-band top and 3.74 eV below the conduction-band bottom. That isn't among the levels above, since the state at a charge of −1 misses being stable by 0.38 eV where it comes nearest. In that state, with one unpaired electron and 57% of the atoms' spin on one O, one O atom nearby moves 1.4 Å, and then has 1 O at 1.39 Å. One pair of parabolas doesn't describe so long a move, so the phonons' energy, the Huang–Rhys factor and the barrier can't be trusted. By these energies so much of what the capture frees goes to phonons that it would hardly give light, so its peak and width are only for information. The electron is taken from its band's edge, though by this method it first traps itself in this crystal, by 0.20 eV, which would lower the zero-phonon line by as much. In our tests in GaN, this method's emission peaks were 0.15 to 0.9 eV too low.", "The closed shell at a charge of +2 came out unstable beside a stable open one, from whose structure it wasn't started. So a lower form or spin of it may have been missed, and its energy and levels aren't settled. With the Fermi level at the conduction-band bottom, Ca on Zr's site and a distant vacancy of Ca together cost 1.5 eV less, so there this vacancy may turn into such a pair. By this method a hole also traps itself in the perfect crystal, by 0.66 eV, so no more than the rest of its depth binds it to the defect.", "These numbers aren't settled, and are only for information. The charges that came out stable are +4, +1, 0, −3 and −4. With the Fermi level at the valence-band top, the formation energy came out at 4.64 eV at a charge of +2. Counted from the valence-band top, the runs put the level (+4/+1) at 1.44 eV.", "O₂ is taken as no richer than at 1000 K and 1 bar, and all else is at 0 K. With the Fermi level less than 2.31 eV below the conduction-band bottom its energy is below zero, so it would form until it had pushed the Fermi level back.", "The size correction reaches 2.2 eV, so the energy at a charge of −4 is less sure. Only the nearest neighbours are listed, so longer bonds may be left out. HSE06 often makes so wide a gap too narrow, by a few tenths of an eV or, in the widest, by over 2 eV, so levels may lie further from one edge or both than is given, and one just inside the true gap may be missed. The edges' error also passes into the formation energies of charged states, and of those with a shallow or localised carrier."]}, "run_times": {"this_property": ["Our DFT code, r²SCAN single point (20 atoms, 36 k-points): 16 s on 4 vCPUs (Intel Xeon).", "Our DFT code, HSE06 single point with band energies (20 atoms, 24 k-points, bands at 3 k-points): 71 s on 16 vCPUs (AMD EPYC).", "Our DFT code, r²SCAN single point with band energies (20 atoms, 72 k-points, bands at 4 k-points): 28 s on 4 vCPUs (Intel Xeon).", "Our DFT code, r²SCAN DFPT Γ-point phonons, permittivity and Born charges with their ground state (20 atoms, 36 k-points, further k-points of its own for the field's response): 61 s on 16 vCPUs (AMD EPYC).", "pydefect, finite-size charge corrections, 80 runs: 1 to 4 s each on 4 vCPUs, summing to 3.2 min.", "Its runs, timed or not, include those on the perfect crystal, and any on an element, but not those behind its hull of competing phases."]}}